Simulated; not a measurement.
{"formula": "SrCaY4S8", "space_group": "R3m", "property": "orbital make-up of the electronic states", "method": {"name": "r²SCAN+rVV10, with Löwdin's projections of the states", "program": "our DFT code", "known_error": "In our tests on 61 crystals, our DFT code and VASP agreed within 0.05 eV on a centre and 1 point on a share nine times in ten, but another choice of orbitals often changes a share by 10 to 60% of itself, and typically moves a centre by 0.1 eV, or by 0.3 for an early metal's d and 0.7 for a metal's p."}, "notes": ["Our DFT code projects the states on free atoms' orbitals, made orthogonal by Löwdin's method, and our own script averages over energy, so counts and shares are approximate.", "A shell's centre is the mean energy of the middle 80% of its filled states, over all its element's atoms, and its marks are the means around their 10% and 90% points. Its count includes its share of the bonds, so a formally empty shell has one too.", "Energies are from the valence-band top, and states are counted down to −17 eV. A shell may have gaps between its marks, so its centre is a mean and needn't be a level. Weight in a distant band can pull a mark far out, and the centre too.", "The shares of the highest filled and the lowest empty state are means over any states that are degenerate with them. Those within 0.3 eV can differ, since a flatter band nearby can outweigh that state.", "The rest of the states lies in shells that aren't named, such as most elements' outer s, or in no orbital, as between the atoms. Most metals' empty p shells aren't projected on, so their neighbours' counts and shares take in part of that weight.", "The empty d shells of Sr and Ca are projected on for the shares, and not for the counts.", "The d shells of Sr, Ca and Y are wide enough to take in part of the neighbours' states, so their weight in the filled states can be too high.", "The remaining notes are on the crystal's structure and ground state.", "The gap in r²SCAN+rVV10 is typically 20 to 30% too narrow, by our tests."], "values": {"filled_shells": {"Y 4d": {"electrons_per_atom": 1.7, "centre_eV": null, "lower_mark_eV": null, "upper_mark_eV": -0.9}, "S 3p": {"electrons_per_atom": 5.0, "centre_eV": -1.36, "lower_mark_eV": -2.5, "upper_mark_eV": -0.3}}, "shares_within_0.3_eV_of_the_valence_band_top_percent": {"S 3p": 91, "Y 4d": 3, "Ca 3d": 2, "Sr 4d": 1, "the rest": 2}, "shares_within_0.3_eV_of_the_conduction_band_bottom_percent": {"Y 4d": 77, "Sr 4d": 9, "S 3p": 5, "Ca 3d": 4, "the rest": 5}, "shares_of_the_highest_filled_state_percent": {"S 3p": 96, "Y 4d": 1, "the rest": 2}, "shares_of_the_lowest_empty_state_percent": {"Y 4d": 77, "Sr 4d": 11, "Ca 3d": 5, "S 3p": 3, "the rest": 4}}, "structure": {"cell": {"a": 8.092, "c": 20.25}, "sites": [["Sr", "3a", 0, 0, 0], ["Ca", "3a", 0, 0, 0.3748], ["Y", "3a", 0, 0, 0.6222], ["Y", "9b", 0.1698, 0.8302, 0.8313], ["S", "3a", 0, 0, 0.239], ["S", "3a", 0, 0, 0.7558], ["S", "9b", 0.1575, 0.8425, 0.0923], ["S", "9b", 0.1725, 0.8275, 0.5742]], "relaxed_in": "r²SCAN+rVV10", "starting_structure": "a calculated one from the Alexandria database"}, "ground_state": {"method": "r²SCAN+rVV10", "program": "our DFT code", "energy_above_hull_meV_per_atom": 136, "magnetic_order": "none"}, "notes_on_the_results": {"notes": ["Part of Y 4d lies far down, among the s bands, which pull its lower mark down to −11.0 eV, and can pull its centre too, which comes out at −2.71 eV, so neither is given as a value."]}, "run_times": {"this_property": ["Our DFT code, r²SCAN+rVV10 single point with density of states, 2 runs (14 atoms, 4×4×4 k-mesh, 9×9×9 k-mesh for the density of states): 37 to 42 s each on 16 vCPUs (AMD EPYC).", "Of these, the runs added for the analysis of the shells (methods run: r²SCAN+rVV10) used 11 vCPU-minutes.", "Of these, the runs added for the analysis of the band edges (methods run: r²SCAN+rVV10) used 9.9 vCPU-minutes.", "A calculation may also rest on runs that weren't added for it."]}}